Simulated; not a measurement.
{"formula": "AgAuCl4", "space_group": "C2/c", "property": "Seebeck coefficient against doping and temperature", "of": {"carriers": "electrons"}, "method": {"name": "Boltzmann equation at a constant relaxation time, on HSE06's bands with spin–orbit coupling, as our own script fitted them to its levels and r²SCAN's", "program": "The DFT code and BoltzTraP2 26.3.1", "known_error": "In our tests on 16 doped crystals with gaps under 1 eV in r²SCAN, it missed 66 measured coefficients by 20 μV/K in the median, and nine in ten by under 70. Our checks add no k-points between the lines that a note describes, so a value can occasionally be off by several times what they show, above all where many bands cross near an edge, as in a supercell."}, "notes": ["Each mass is that of one parabolic band with as many electrons and the same conductivity or Seebeck coefficient.", "The values without an axis are for grains of all orientations side by side. In so low a symmetry the axes are the conductivity's principal ones, which are found anew at each doping and temperature.", "While one sign of carrier conducts, the coefficient depends on how the relaxation time changes with energy, and not on its length. The second set of values has scattering in proportion to the density of states, which in doped crystals missed measurements by more, nearly always falling short, and sometimes had the wrong sign.", "The highest power factor is sought among the dopings of 10¹⁷ to 10²¹ per cm³ that give the coefficient the carriers' own sign, and leave the Fermi level within 0.5 eV of the gap.", "Doping only moves the Fermi level in the static crystal's bands, which is crude at 10²¹ per cm³. Phonon drag and polarons are left out, and whether the crystal can be so doped or so heated isn't calculated.", "The remaining notes are on the crystal's structure and ground state.", "r²SCAN+rVV10 puts Cu's and Ag's filled d levels too high, so such a compound's gap is typically 1 to 2 eV too narrow, and can close."], "structure": {"cell": {"a": 12.405, "b": 4.024, "c": 13.041, "beta": 117.84}, "sites": [["Ag", "4e", 0, 0.4836, 0.25], ["Au", "4a", 0, 0, 0], ["Cl", "8f", 0.1206, 0.016, 0.4087], ["Cl", "8f", 0.1404, 0.3197, 0.6502]], "relaxed_in": "r²SCAN+rVV10", "starting_structure": "a measured one from the Crystallography Open Database"}, "values": {"net_doping_per_cm3": [1e+18, 1e+19, 1e+20, 1e+21], "seebeck_coefficient_microvolt_per_K": {"300 K": [-526, -329, -147, -33], "600 K": [-617, -419, -227, -75], "900 K": [-674, -476, -281, -108]}, "seebeck_coefficient_with_scattering_by_density_of_states_microvolt_per_K": {"300 K": [-477, -281, -103, 20], "600 K": [-558, -360, -168, -2], "900 K": [-610, -412, -216, -35]}, "seebeck_coefficient_by_axis_microvolt_per_K": {"best conducting": {"300 K": [-524, -328, -146, -42], "600 K": [-619, -422, -231, -89], "900 K": [-681, -483, -289, -121]}, "second": {"300 K": [-526, -330, -148, null], "600 K": [-614, -416, -224, null], "900 K": [-666, -468, -272, -92]}, "third": {"300 K": [-530, -333, -149, -27], "600 K": [-613, -415, -222, -60], "900 K": [-664, -466, -270, -91]}}, "conductivity_over_relaxation_time_1e18_per_ohm_m_s": {"300 K": [0.025, 0.25, 2.4, 15], "600 K": [0.02, 0.2, 1.9, 12], "900 K": [0.015, 0.15, 1.4, 9.9]}, "conductivity_over_relaxation_time_by_axis_1e18_per_ohm_m_s": {"best conducting": {"300 K": [0.039, 0.39, 3.7, 24], "600 K": [0.032, 0.32, 3.1, 21], "900 K": [0.024, 0.24, 2.3, 17]}, "second": {"300 K": [0.028, 0.27, 2.6, 16], "600 K": [0.023, 0.23, 2.1, 13], "900 K": [0.016, 0.16, 1.5, 10]}, "third": {"300 K": [0.0077, 0.077, 0.76, 4.4], "600 K": [0.0064, 0.064, 0.61, 3.6], "900 K": [0.0046, 0.046, 0.43, 2.8]}}, "undoped_seebeck_coefficient_microvolt_per_K": {"900 K": -394}, "undoped_seebeck_coefficient_with_scattering_by_density_of_states_microvolt_per_K": {"900 K": -762}, "undoped_seebeck_coefficient_by_axis_microvolt_per_K": {"best conducting": {"900 K": null}, "second": {"900 K": -467}, "third": {"900 K": 310}}, "undoped_conductivity_over_relaxation_time_1e18_per_ohm_m_s": {"900 K": 8.5e-05}, "undoped_conductivity_over_relaxation_time_by_axis_1e18_per_ohm_m_s": {"best conducting": {"900 K": 0.00012}, "second": {"900 K": 9.4e-05}, "third": {"900 K": 4.5e-05}}, "undoped_carriers_of_each_sign_per_cm3": {"900 K": 3900000000000000.0}, "fermi_level_above_the_conduction_band_bottom_eV": {"300 K": [-0.09, -0.03, 0.05, 0.22], "600 K": [-0.25, -0.13, 0.0, 0.19], "900 K": [-0.44, -0.26, -0.07, 0.15]}, "conductivity_mass_in_electron_masses": {"300 K": [1.1, 1.1, 1.2, 1.9], "600 K": [1.4, 1.4, 1.5, 2.3], "900 K": [1.9, 1.9, 2.0, 2.8]}, "seebeck_mass_in_electron_masses": {"300 K": [1.3, 1.3, 1.3, 1.1], "600 K": [1.3, 1.3, 1.3, 1.3], "900 K": [1.3, 1.4, 1.4, 1.3]}, "highest_power_factor_over_relaxation_time_1e10_W_per_m_K2_s": {"300 K": 5.1, "600 K": 11, "900 K": 15}, "doping_at_that_power_factor_per_cm3": {"300 K": 1e+20, "600 K": 2e+20, "900 K": 4e+20}, "seebeck_coefficient_at_that_power_factor_microvolt_per_K": {"300 K": -145, "600 K": -163, "900 K": -178}, "gap_of_these_bands_eV": 1.83}, "ground_state": {"method": "r²SCAN+rVV10", "program": "dft", "energy_above_hull_meV_per_atom": 0, "magnetic_order": "none"}, "notes_on_the_results": {"notes": ["The bands are r²SCAN's, corrected by a fit to HSE06's own levels at 39 k-points. Near the edges the fit misses a point that is left out of it by about 3 meV, on average.", "The bands have a gap of 1.83 eV, against a gap of 0.76 eV in r²SCAN with spin–orbit coupling.", "Within 0.3 eV of their bottom, the conduction bands have minima at the zone-boundary point k = (1, 0, 0) (one valley). Here k is in the reciprocal axes of the conventional cell. Valleys with a barrier of under 15 meV between them count as one. Where two bands cross, the interpolation can make the crossing look like a valley.", "The sums count the calculated bands' states within 1.2 eV of the band edges, with BoltzTraP2's limit on the Fermi function's argument (fd._FD_XMAX) set to 60. For the second set, our script finds the mean squared velocity at each energy in bins of 0.005 meV, on up to eight randomly shifted k-meshes.", "BoltzTraP2 interpolated the bands from 465 k-points that symmetry leaves distinct, and misses further points near the edges by about 1 meV. The crystal's lattice planes lie up to 11.5 Å apart, so each k-point near a band edge was put on a line of 12 across the zone, at right angles to those planes. As a check, the sums were repeated with lines of half as many, and with a Fourier series that is smoother from one line to the next, each time with other random shifts. That changes the given tables of Seebeck coefficients and conductivities by 5% or less, with a coefficient's size taken as at least 86 μV/K and at most 500. Any that it changes by over 5%, or doesn't give, is null, as is an axis's coefficient wherever its conductivity is. So is any mass or power factor that rests on one, or itself changes by over 10%, or whose best doping isn't settled.", "The undoped values hang on the gap, and the coefficient above all on the assumption that electrons and holes have the same relaxation time. At 900 K they hold only for a perfect crystal, since a real one's defects can outnumber so few carriers. At 300 and 600 K so few carriers cross the gap that they aren't given."]}, "run_times": {"this_property": ["r²SCAN single point, 2 runs (12 atoms): 18 s (36 k-points) and 40 s (162 k-points) on 4 vCPUs (AMD EPYC).", "r²SCAN single point with band energies (12 atoms, 108 k-points, bands at 146 k-points): 13 s on 16 vCPUs (AMD EPYC).", "r²SCAN single point with band energies (12 atoms, 108 k-points, bands at 5 k-points): 27 s on 4 vCPUs (AMD EPYC).", "r²SCAN+SOC single point with band energies, 4 runs (12 atoms, 100 k-points): from 17 s (bands at 9 k-points) to 34 s (bands at 60 k-points) on 16 vCPUs (AMD EPYC), summing to 1.9 min.", "Gaussian-process model of a hybrid's correction to the bands, 3 runs: 1 s each on 4 vCPUs (AMD EPYC), summing to 3 s.", "HSE06+SOC single point with band energies, 3 runs (12 atoms, 25 k-points, light settings): from 66 s (bands at 12 k-points) to 79 s (bands at 9 k-points) on 32 vCPUs (AMD EPYC), summing to 3.6 min.", "r²SCAN+SOC single point with band energies, 3 runs (12 atoms, 100 k-points, bands at 110 k-points): 84 s to 2.6 min each on 16 vCPUs (Intel Xeon), summing to 5.7 min.", "BoltzTraP2, band interpolation and Boltzmann transport, 3 runs (12 atoms, 10 bands): from 16 s (236 irreducible k-points) to 22 s (465 irreducible k-points) on 4 vCPUs (Intel Xeon), summing to 59 s.", "BoltzTraP2, band interpolation and search for valleys (12 atoms, 10 bands, 141 irreducible k-points): 5 s on 4 vCPUs (Intel Xeon).", "Together these used 4.2 vCPU-hours."]}}